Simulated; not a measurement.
{"fragment": "RuO2", "formula": "RuO2", "covered_by": "O*, 10 in the cell, or 9.8 a nm²", "face": "Ru(0001)", "about": "Part of a network of reactions for the thermal atomic layer deposition of Ru on itself. The slab was cut from the crystal at rev-vdW-DF2's lattice (a = 2.711, c = 4.276 Å), and is 6.4 Å thick, with its lowest 50% of atoms held. In rev-vdW-DF2's tests of this slab with Cl, CO and an adatom, a finer k-mesh than the energies' moved an energy of adsorption by up to 0.01 eV (0.5%), a wider cell (where the site was the same) by 0.01 eV (0.6%), and more held layers by 0.07 eV (3.3%), where the percentages are of those energies' mean size.", "method": "Plane-wave PAW DFT in our DFT code. rev-vdW-DF2 made the structures and vibrations, from starts that learned potentials proposed, and r²SCAN+rVV10, optB88-vdW and RPBE are single points on those structures. optB88-vdW is close kin to rev-vdW-DF2, so their agreement shows little. RPBE has no dispersion, so it binds large fragments too weakly, to the slab and to each other. A star marks what is adsorbed. Energies are electronic, with no zero-point energy unless they say so. PET-MAD ran with D3 dispersion. The slab is Ru64, with its lowest 32 atoms held, in a cell of 1.02 nm² by 22.5 Å, with a dipole correction. Its k-mesh is 2×2 shifted for structures and 3×3 shifted for energies, which are extrapolated from a Gaussian smearing of 0.2 eV. Each energy had a search for lower electronic states. rev-vdW-DF2's also tested for a magnet, and the other methods have spin only where it found one. In a bond or a structure the slab's atoms are marked (s) and the layer's (l), and z is from the slab's highest atom under the layer alone. Atoms count as bonded within 1.22 times the sum of their covalent radii plus 0.1 Å, and hollows of different stacking aren't told apart. Wavenumbers are with the slab held still, so by the reduced mass the stretch of a bond to one of its atoms is too low, by up to about half where that atom is much the lighter. The layer is held still too, so the stretch of a heavy atom's bond to one of its light atoms can be several times too low. The layer's copies are spectators, and whatever the equation names is added to them. Every structure has that same count, which stay whole on the slab but are arranged anew, and its energy is taken against the layer alone, as its own search arranged it, which needn't be the lowest way. What is added can squeeze the spectators into the rest of a small cell, which can cost more than on a wide face at this coverage. Only a metal atom that is added, bare or in a complex, may bond to spectators, and not if one of its ligands is their like. Any other bond to one counts as another species, and so as another step. Whether such a layer would form, or last at a process's temperature, isn't tested here.", "the_layer_alone_in_rev-vdW-DF2": {"copies_by_their_bonds": {"O to 3 Ru": 10}}, "known_errors": ["Against 9 binding energies of H, O and small molecules on Ru, Rh and Ir, derived from measurements, the mean absolute error was 0.33 eV (29% of the mean size) in rev-vdW-DF2, 0.49 (43%) in r²SCAN+rVV10, 0.33 (29%) in optB88-vdW and 0.29 (25%) in RPBE. In rev-vdW-DF2, all of them were too strong. RPBE's error is mostly that of NH₃ and two alkanes, which it binds too weakly or not at all. In rev-vdW-DF2, 7 differences between them of over 0.2 eV (0.61 on average) were 25% off, and 100% had the right sign. So rev-vdW-DF2 missed our pass mark (0.2 eV and 25%, with differences under 50% off and 85% right in sign). Trends between faces are barely tested. No measured case had a halogen, a precursor or a large ligand, or was on Mo or a compound.", "In all 26 whole reactions that were checked against tabulated enthalpies (of metal halides, carbonyls and RuO₄), all four methods put the way from the gaseous precursor to the film too far uphill, by a mean 1.6 to 1.9 eV a molecule (47% to 57% of the mean size). Their spread doesn't show this error, and how it's shared among the steps is unknown.", "That check is of clean faces. Among spectators only two values were checked, water's binding among O on Ru and CO's barrier to burning among O on Rh (with 0.44 of a layer, against the measured 0.5), and the mean absolute error was 0.18 eV (20% of the mean size) in rev-vdW-DF2, 0.33 (37%) in r²SCAN+rVV10, 0.18 (21%) in optB88-vdW and 0.27 (30%) in RPBE. These are too few for a pass.", "A lower arrangement may exist. A fragment that is no step's reactant has seldom had such a start.", "Of 161 random states and tops on covered faces, a search twice as long from another seed found one lower by over 0.1 eV for 29 (18%), by 1.12 eV at most, and only a higher one for 25. It found one for 1 of the 2 that had none.", "In 14 random cases with no spin in the narrower cells, VASP's r²SCAN+rVV10 gave the saddles' heights over their two ends within 0.008 eV of this program's on average (1.0% of their mean size), and 0.04 eV at worst."], "search": "The learned potential PET-MAD relaxed 72 starts, and then 32 changes to the lowest. Some were set aside, as it bonded to a spectator (19 starts); two spectators came within bonding distance (1 start). Another learned potential relaxed the lowest again. DFT relaxed 5 of the proposed structures.", "reaction": "RuO2(g) → RuO2*", "its_energy_eV": {"covered": {"rev-vdW-DF2": -3.84, "r²SCAN+rVV10": -4.26, "optB88-vdW": -3.77, "RPBE": -2.58, "range": "1.68 eV, 47% of their mean size (0.49 eV without RPBE)", "signs": "agree"}, "clean": {"rev-vdW-DF2": -5.03, "r²SCAN+rVV10": -5.51, "optB88-vdW": -4.96, "RPBE": -3.54}}, "rise_from_the_clean_face_eV": {"rev-vdW-DF2": 1.19, "r²SCAN+rVV10": 1.25, "optB88-vdW": 1.19, "RPBE": 0.95, "range": "0.30 eV, 26% of their mean size (0.06 eV without RPBE)", "signs": "agree"}, "in_rev-vdW-DF2": {"bonded": "Ru to 3 Ru; O to 1 Ru", "bonded_on_the_clean_face": "Ru to 3 Ru; O to 2 Ru (×2)", "bonds_to_the_slab_Å": {"Ru1–Ru(s)": [2.52, 2.52, 2.94], "O3–Ru(s)": [2.0]}, "own_bonds_Å": {"Ru1–O2": 1.67, "Ru1–O3": 1.81}, "bader_charge_e": -0.19, "bader_charges_e": {"Ru1": 1.19, "O2": -0.6, "O3": -0.78}, "work_function_eV": {"the_layer_alone": 6.38, "with_it": 6.45}, "wavenumbers_cm-1": "81 87 150 151 220 224 414 687 953", "to_the_nearest_spectators_Å": ["Ru1–O(l) 2.82", "Ru1–O(l) 2.83", "O3–O(l) 3.29"], "structure_Å": "Ru1 0.00 0.00 2.05; O2 0.03 -1.19 3.21; O3 -0.03 1.80 1.89; Ru(s) -1.31 -0.38 -0.07; Ru(s) -0.04 2.01 -0.10; Ru(s) 1.31 -0.38 -0.06; O(l) -2.62 0.47 1.14; O(l) 2.63 0.52 1.13; O(l) 0.04 5.01 1.16"}, "run_times": ["a search for a fragment's layers with the learned potential PET-MAD (82 atoms): 707 s on 16 vCPUs (AMD EPYC).", "anneals by molecular dynamics, and relaxations with a learned potential, and not DFT (74 atoms): 107 s on one shared H100.", "relaxations with a learned potential, and not DFT, 2 runs (74 to 77 atoms): 1 s each on one shared H100.", "rev-vdW-DF2 relaxation of a slab in our DFT code, 9 runs (74 to 77 atoms): 36 to 234 s each on 16 vCPUs (AMD EPYC, Intel Xeon).", "rev-vdW-DF2 single point on a slab in our DFT code, with a search for lower electronic states, 3 runs (74 to 77 atoms): 18 to 335 s each on 16 vCPUs (AMD EPYC, Intel Xeon).", "a search for a fragment's poses with the learned potential PET-MAD (67 atoms): 90 s on 16 vCPUs (AMD EPYC).", "a search for a fragment's poses among spectators with the learned potential PET-MAD (77 atoms): 194 s on 16 vCPUs (AMD EPYC).", "r²SCAN+rVV10 single point on a slab in our DFT code, with a search for lower electronic states, 2 runs (74 to 77 atoms): 125 to 238 s each on 16 vCPUs (AMD EPYC, Intel Xeon).", "optB88-vdW single point on a slab in our DFT code, with a search for lower electronic states, 2 runs (74 to 77 atoms): 40 to 154 s each on 16 vCPUs (AMD EPYC, Intel Xeon).", "RPBE single point on a slab in our DFT code, with a search for lower electronic states, 2 runs (74 to 77 atoms): 33 to 135 s each on 16 vCPUs (AMD EPYC, Intel Xeon).", "rev-vdW-DF2 force constants of an adsorbate by finite differences in our DFT code (77 atoms): 314 s on 16 vCPUs (Intel Xeon)."]}